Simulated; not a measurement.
{"material": "amorphous PrYO₃ on Ge", "family": "amorphous insulators on silicon, germanium and other cubic channels", "design": {"channel": "Ge", "host": "Y", "guest": "Pr", "share": 0.5, "nitrogen": 0}, "what": "one cell of amorphous PrYO₃", "formula": "Pr19Y19O57", "method": "Quenched from the melt with the learned potential PET-MAD, which also gave the vibrations, and relaxed with its cell in r²SCAN (our DFT code). The gap with vibrations is from one snapshot, so its difference from the gap at rest is noisy. A gap is at Γ. It passes over one filled level for every 20 anions, and up to as many empty ones that are spread over fewer than ten atoms. The optical permittivity is from r²SCAN in VASP.", "check_against_measurements": {"summary": "This method failed its check, against internal photoemission from one group on 12 channels and photoemission from seven groups on silicon. Between channels, a change in the insulator's conduction edge over the channel's valence edge was 0.68 eV off (root mean square), where 0.5 was allowed and predicting no change gives 0.70. A change of insulator was 0.69 eV off for electrons, against 0.64, and 0.87 for holes, against 0.92. Without silica, both were about twice as far off as predicting no change. Against internal photoemission, the conduction edges of insulators other than silica lay 0.5 eV too low on silicon, on average, and 0.5 eV too high on germanium. Barriers for holes were 0.7 eV too high on average, and Al₂O₃'s and HfO₂'s on silicon 0.9 to 2.3 eV too high. Nine of the alloy channels weren't compared, SiGe among them. The channel's gap, which the barrier for electrons subtracts, is unchecked, as are the density, the permittivity and the bonds.", "properties": {}}, "known_limit": "Where our DFT code holds a lanthanide's 4f shell in the core, it uses pslibrary's PAW files with an added f projector. That projector was set by agreement with VASP, so a repeat in VASP isn't wholly independent.", "caveats": ["The learned potential treated Pr as La. DFT has Pr with its 4f shell in the core, so the edges leave out any 4f levels.", "By our own rule, a cell is partly crystallised if its cations' strongest Bragg peak is over half a perfect crystal's. Glassy ones have 0.15 to 0.4 of it, and some lie between.", "The hybrid's gaps of these glasses can miss those of real films by about 2 eV either way. Silica's is 9.9 eV against a measured 8.9 (Afanas'ev and Stesmans, 2000)."], "quench_ps": 13.8, "partly_crystallised": false, "density_g_cm3": 5.558, "optical_permittivity_zz": 3.885, "gap_ev": {"r2scan": 3.852, "hse06": 4.789, "dielectric_dependent_pbe0": 5.587, "dielectric_dependent_pbe0_with_vibrations": 5.499}, "cations": {"Pr": {"anions_around": 6.263, "median_bond_angstrom": 2.436}, "Y": {"anions_around": 5.842, "median_bond_angstrom": 2.269}}, "largest_force_left_ev_angstrom": 0.046, "structure_from_learned_potential": {"lattice_angstrom": [[11.716, 0.0, 0.0], [0.0, 11.716, 0.0], [0.0, 0.0, 11.716]], "sites_fractional": [["Y", 0.6813, 0.9407, 0.9333], ["Pr", 0.9775, 0.7548, 0.4213], ["O", 0.8817, 0.7097, 0.2491], ["Pr", 0.6677, 0.16, 0.5118], ["O", 0.0068, 0.9052, 0.5449], ["O", 0.9895, 0.8333, 0.7986], ["O", 0.9642, 0.096, 0.0813], ["Pr", 0.3079, 0.139, 0.4913], ["O", 0.9762, 0.4217, 0.0211], ["Y", 0.8041, 0.079, 0.2059], ["O", 0.8581, 0.1043, 0.5619], ["O", 0.9037, 0.2816, 0.8386], ["Pr", 0.4659, 0.9116, 0.7018], ["O", 0.8138, 0.0377, 0.8388], ["O", 0.2567, 0.8009, 0.7193], ["O", 0.1175, 0.7713, 0.2714], ["O", 0.133, 0.9187, 0.0347], ["O", 0.8381, 0.5708, 0.4837], ["O", 0.1587, 0.2643, 0.0898], ["Y", 0.8487, 0.7248, 0.8842], ["Pr", 0.6587, 0.6215, 0.618], ["O", 0.4036, 0.333, 0.859], ["Y", 0.1454, 0.9558, 0.6726], ["O", 0.5852, 0.7628, 0.2876], ["Y", 0.4446, 0.6411, 0.2889], ["O", 0.2982, 0.6968, 0.9675], ["Y", 0.9993, 0.0599, 0.4234], ["O", 0.0044, 0.4364, 0.2762], ["O", 0.9272, 0.9503, 0.2873], ["Y", 0.7255, 0.6553, 0.3414], ["Pr", 0.3379, 0.6289, 0.6019], ["Y", 0.2781, 0.8647, 0.3369], ["Y", 0.9159, 0.5587, 0.1416], ["Y", 0.9808, 0.8363, 0.1471], ["O", 0.1179, 0.1248, 0.5584], ["O", 0.8157, 0.5888, 0.7432], ["O", 0.492, 0.2667, 0.0986], ["Pr", 0.3442, 0.8761, 0.0159], ["O", 0.7655, 0.4942, 0.2484], ["O", 0.3413, 0.7234, 0.4266], ["O", 0.7927, 0.5858, 0.0021], ["Pr", 0.4889, 0.383, 0.4469], ["Pr", 0.3245, 0.3691, 0.1647], ["Y", 0.1452, 0.4749, 0.4134], ["O", 0.306, 0.453, 0.5019], ["O", 0.668, 0.0346, 0.34], ["O", 0.571, 0.5638, 0.4231], ["Pr", 0.4097, 0.5299, 0.8992], ["O", 0.6255, 0.9837, 0.5935], ["O", 0.3438, 0.7754, 0.1867], ["O", 0.6742, 0.3749, 0.9009], ["O", 0.083, 0.0827, 0.7941], ["O", 0.7113, 0.8113, 0.7942], ["Y", 0.5632, 0.3339, 0.7342], ["Y", 0.9623, 0.5373, 0.6263], ["Y", 0.9812, 0.9928, 0.9182], ["O", 0.5127, 0.7586, 0.5947], ["O", 0.2597, 0.5292, 0.2683], ["O", 0.0251, 0.516, 0.8052], ["O", 0.8443, 0.8671, 0.0118], ["O", 0.0948, 0.6184, 0.5226], ["Pr", 0.162, 0.0789, 0.1535], ["Y", 0.2057, 0.6474, 0.1328], ["Pr", 0.4475, 0.1602, 0.9394], ["Pr", 0.6425, 0.4027, 0.12], ["Y", 0.9747, 0.2882, 0.1508], ["O", 0.4233, 0.9884, 0.3876], ["O", 0.3544, 0.0557, 0.1067], ["O", 0.3719, 0.2514, 0.3265], ["O", 0.2393, 0.4846, 0.0199], ["O", 0.1758, 0.0315, 0.3455], ["O", 0.4825, 0.2354, 0.5789], ["O", 0.037, 0.6778, 0.0462], ["O", 0.7928, 0.2643, 0.1076], ["Pr", 0.1434, 0.6907, 0.8433], ["Pr", 0.1325, 0.3809, 0.9065], ["Pr", 0.813, 0.9188, 0.6479], ["Y", 0.8442, 0.456, 0.8786], ["O", 0.2637, 0.5477, 0.7786], ["O", 0.6638, 0.0693, 0.0671], ["O", 0.9138, 0.1979, 0.3159], ["O", 0.5992, 0.1646, 0.8238], ["O", 0.5101, 0.5206, 0.7099], ["O", 0.001, 0.3794, 0.5399], ["Pr", 0.5097, 0.1203, 0.2412], ["Pr", 0.9786, 0.2145, 0.6714], ["O", 0.63, 0.2798, 0.3363], ["Pr", 0.8309, 0.3799, 0.4017], ["O", 0.4908, 0.941, 0.9022], ["Y", 0.756, 0.2003, 0.9282], ["Y", 0.5851, 0.8829, 0.4301], ["O", 0.7546, 0.7912, 0.4881], ["O", 0.6923, 0.3546, 0.5834], ["O", 0.3193, 0.02, 0.644], ["O", 0.4747, 0.5137, 0.143]]}, "structure_after_r2scan": {"lattice_angstrom": [[11.345, -0.206, 0.017], [-0.206, 12.143, 0.041], [0.017, 0.041, 11.451]], "sites_fractional": [["Y", 0.6501, 0.983, 0.8933], ["Pr", 0.9895, 0.7286, 0.4363], ["O", 0.8893, 0.7072, 0.2617], ["Pr", 0.6606, 0.1339, 0.5115], ["O", 0.0035, 0.8947, 0.5289], ["O", 0.9702, 0.8295, 0.7944], ["O", 0.9516, 0.1269, 0.0455], ["Pr", 0.3078, 0.1387, 0.4829], ["O", 0.9729, 0.4343, 0.0263], ["Y", 0.8101, 0.0809, 0.1885], ["O", 0.8532, 0.0742, 0.551], ["O", 0.9241, 0.3039, 0.8323], ["Pr", 0.437, 0.8688, 0.6867], ["O", 0.8201, 0.0547, 0.8193], ["O", 0.2323, 0.7899, 0.7064], ["O", 0.1265, 0.7741, 0.2952], ["O", 0.1341, 0.9272, 0.0371], ["O", 0.838, 0.5574, 0.4865], ["O", 0.1621, 0.2742, 0.0907], ["Y", 0.82, 0.7385, 0.8953], ["Pr", 0.6429, 0.6278, 0.6292], ["O", 0.356, 0.3563, 0.9089], ["Y", 0.1343, 0.9436, 0.6608], ["O", 0.6048, 0.7557, 0.2732], ["Y", 0.451, 0.6497, 0.2905], ["O", 0.3016, 0.7162, 0.9721], ["Y", 0.0, 0.0554, 0.4165], ["O", 0.0057, 0.4383, 0.2769], ["O", 0.9583, 0.9811, 0.2464], ["Y", 0.7266, 0.6427, 0.3485], ["Pr", 0.3134, 0.6113, 0.6059], ["Y", 0.2888, 0.8796, 0.3713], ["Y", 0.9205, 0.5603, 0.1495], ["Y", 0.985, 0.8325, 0.1531], ["O", 0.1158, 0.129, 0.5511], ["O", 0.8023, 0.594, 0.746], ["O", 0.4994, 0.2841, 0.0983], ["Pr", 0.3431, 0.8941, 0.0316], ["O", 0.7633, 0.4904, 0.2508], ["O", 0.4127, 0.7646, 0.4614], ["O", 0.7844, 0.5857, 0.0104], ["Pr", 0.484, 0.3842, 0.463], ["Pr", 0.3291, 0.3834, 0.1537], ["Y", 0.1449, 0.4487, 0.4176], ["O", 0.2986, 0.4363, 0.5223], ["O", 0.6819, 0.0347, 0.3289], ["O", 0.56, 0.5654, 0.4253], ["Pr", 0.4068, 0.5605, 0.9075], ["O", 0.6078, 0.9516, 0.5859], ["O", 0.3506, 0.7896, 0.207], ["O", 0.6846, 0.3709, 0.8988], ["O", 0.0845, 0.0691, 0.7817], ["O", 0.6906, 0.824, 0.7987], ["Y", 0.6102, 0.3156, 0.7216], ["Y", 0.9538, 0.5137, 0.6278], ["Y", 0.976, 0.9914, 0.9134], ["O", 0.4709, 0.6807, 0.7269], ["O", 0.2743, 0.5388, 0.2862], ["O", 0.0224, 0.5338, 0.8056], ["O", 0.8511, 0.874, 0.0173], ["O", 0.1026, 0.5936, 0.5271], ["Pr", 0.1513, 0.0885, 0.1506], ["Y", 0.214, 0.6575, 0.1472], ["Pr", 0.433, 0.1865, 0.9395], ["Pr", 0.6476, 0.4231, 0.0998], ["Y", 0.9779, 0.2988, 0.1468], ["O", 0.439, 0.0049, 0.3642], ["O", 0.3524, 0.0791, 0.0953], ["O", 0.3645, 0.2662, 0.3266], ["O", 0.2292, 0.5125, 0.033], ["O", 0.1876, 0.0367, 0.3401], ["O", 0.4908, 0.2238, 0.587], ["O", 0.0432, 0.684, 0.0558], ["O", 0.7829, 0.2693, 0.1175], ["Pr", 0.1304, 0.6948, 0.8548], ["Pr", 0.1447, 0.3974, 0.8999], ["Pr", 0.8105, 0.9033, 0.6398], ["Y", 0.8518, 0.4692, 0.8815], ["O", 0.2531, 0.547, 0.785], ["O", 0.6584, 0.0684, 0.0599], ["O", 0.9266, 0.1998, 0.3116], ["O", 0.6068, 0.1609, 0.8358], ["O", 0.5415, 0.4627, 0.653], ["O", 0.0021, 0.3666, 0.5384], ["Pr", 0.5207, 0.1421, 0.236], ["Pr", 0.9601, 0.2, 0.6675], ["O", 0.6335, 0.2725, 0.363], ["Pr", 0.8295, 0.3637, 0.3969], ["O", 0.4549, 0.9582, 0.8715], ["Y", 0.7812, 0.2084, 0.9353], ["Y", 0.5884, 0.884, 0.4009], ["O", 0.7448, 0.7739, 0.4947], ["O", 0.7565, 0.2931, 0.6022], ["O", 0.3013, 0.9636, 0.567], ["O", 0.4782, 0.5338, 0.1245]]}, "run_times": ["r²SCAN and HSE06 on the channel's crystal in our DFT code (8 atoms): 44 s on 16 vCPUs (Intel Xeon).", "melt, quench and vibrations of the glass with PET-MAD, 6 runs (95 atoms): 1,879 to 1,915 s each on 4 vCPUs (AMD EPYC).", "r²SCAN relaxation of the glass in our DFT code, 6 runs (95 atoms): 164 to 748 s each on 16 vCPUs (AMD EPYC, Intel Xeon).", "levels of the glass in our DFT code, once with HSE06 and twice with dielectric-dependent PBE0, 6 runs (95 atoms): 259 to 414 s each on 16 vCPUs (AMD EPYC).", "melt and quench of the insulator on the channel with PET-MAD, 10 runs (219 atoms): 438 to 1,446 s each on 16 vCPUs (AMD EPYC, Intel Xeon).", "r²SCAN relaxation of the stack in our DFT code, 10 runs (219 atoms): 310 to 546 s each on 16 vCPUs (AMD EPYC, Intel Xeon)."]}